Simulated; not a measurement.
{"formula": "La3Ir7Cu2", "space_group": "R-3m", "property": "plasma frequency and Fermi velocity", "method": {"name": "r²SCAN", "program": "The DFT code and BoltzTraP2 26.3.1", "known_error": "In our tests on 28 metals, its plasma frequencies missed the measured ones by 13% in the median and were mostly too high, most of all in the magnets Fe and FeSn, at 1.7 and 2.6 times the measured."}, "notes": ["BoltzTraP2 interpolated the bands from 826 irreducible k-points. The sums over the Fermi surface are at 300 K, without spin–orbit coupling. The plasma frequency is Drude's, unscreened. All electrons are taken to have one mean free path λ, which isn't calculated. Correlations that make electrons heavier are left out."], "structure": {"cell": {"a": 5.393, "c": 25.58}, "sites": [["La", "3a", 0, 0, 0], ["La", "6c", 0, 0, 0.14], ["Ir", "3b", 0, 0, 0.5], ["Ir", "18h", 0.1648, 0.8352, 0.2529], ["Cu", "6c", 0, 0, 0.3341]], "relaxed_in": "r²SCAN", "starting_structure": "a calculated one from the Alexandria database"}, "values": {"plasma_frequency_eV": 2.48, "rms_fermi_velocity_1e5_m_per_s": 2.72, "resistivity_times_mean_free_path_1e-16_ohm_m2": 23.7, "lowest_plasma_frequency_eV": 2.08, "highest_plasma_frequency_eV": 2.66, "resistivity_times_mean_free_path_along_best_axis_1e-16_ohm_m2": 21.5, "resistivity_times_mean_free_path_along_worst_axis_1e-16_ohm_m2": 29.8}, "ground_state": {"method": "r²SCAN", "program": "dft", "energy_above_hull_meV_per_atom": 0, "magnetic_order": "none"}, "notes_on_the_results": {"notes": ["The plasma frequency is 2.66 eV in the ab plane and 2.08 along c, with a root mean square of 2.48. On their own k-mesh, these sums have 0.57 states per eV and atom at the Fermi level.", "The resistivity times λ is 21.5 × 10⁻¹⁶ Ω m² in the ab plane and 29.8 along c, with a harmonic mean of 23.7."]}, "run_times": {"this_property": ["r²SCAN single point with band energies (12 atoms, 242 k-points, bands at 48 k-points): 30 s on 4 vCPUs (AMD EPYC).", "r²SCAN single point with band energies, 6 runs (12 atoms, 242 k-points): from 15 s (bands at 132 k-points) to 56 s (bands at 826 k-points) on 16 vCPUs (AMD EPYC), summing to 3.0 min.", "BoltzTraP2, band interpolation and Boltzmann transport, 4 runs (12 atoms, 8 bands): from 4 s (48 irreducible k-points) to 7 s (826 irreducible k-points) on 4 vCPUs (AMD EPYC), summing to 19 s.", "Together these used 52 vCPU-minutes."]}}